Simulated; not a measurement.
{"subject": "Diffusion of one B adatom on Ru(10-10)", "series": ["Adatoms on Ru(10-10), in which the adatom changes", "B adatoms on metals' hcp (10-10) faces, in which the substrate's metal changes"], "substrate": "The cell has Ru₆₄ and one adatom, in 10.76 × 8.49 Å at 90°, and is 23.3 Å high. It was cut from the hcp crystal (a = 2.691 Å in PBEsol, and r²SCAN+rVV10's c/a of 1.577), with close-packed rows along x, and its lowest 24 atoms are held. The clean slab was relaxed in each semilocal method, also from one random shake, which found nothing lower by over 0.02 eV. No other reconstruction was tried, whatever the real face does.", "method": {"PBEsol": "Plane-wave PAW in the DFT code, with a cutoff of 420 eV (the middle of a smooth one), 3 × 4 k-points shifted off Γ, Gaussian smearing of 0.15 eV extrapolated to zero, and a dipole correction. Sites and saddles were run without spin, unless a test of each found a lower magnetic state. Each site and saddle is converged to 0.03 eV/Å on DFT's own forces, and each saddle's DFT curvature along its path is negative or nearly zero, unless a doubt says otherwise. Forces had an SCF tolerance of 1e-6 eV an atom, which is looser than the default. Each energy had the default, and the program's search for lower electronic states. In a magnetic slab that search keeps the order of the slab's moments.", "r²SCAN+rVV10": "Converged in the same way at its own lattice constant (+0.2%), with a cutoff of 450 eV. Its points began at PBEsol's, and it had no search of its own for other sites or paths.", "RPBE": "Converged in the same way at its own lattice constant (+1.6%), with a cutoff of 420 eV. Its points began at PBEsol's, and it had no search of its own for other sites or paths.", "search": "The learned potential PET-MAD-S v1.6.0, corrected to this case's 23 PBEsol points, proposed the structures. From 10 unlike places it found 2 sites and traced 3 paths between sites. Exchange with the surface's atoms isn't covered. Every energy here is DFT's, but which sites a saddle joins, and the stability of each point in other directions, rest on that corrected potential.", "left_out": "The energies have no zero-point or thermal part, and no spin–orbit coupling. The cell is neutral, and the surface has no defects but those named."}, "known_errors": ["Against 87 measured barriers on flat faces, mostly of metals, r²SCAN+rVV10's median error is 26% (0.08 eV), more often too high than too low, which misses our mark of 20%. Between cases that share an adatom or a substrate and differ by over 0.1 eV, it has the right order in 169 of 186 pairs, with a mean error of 47% of the mean difference. The measurements have errors too, and those of different laboratories sometimes differ severalfold. On the 67 that all three have, the median errors are 25% in r²SCAN+rVV10, 26% in PBEsol and 19% in RPBE.", "Against 26 measured adsorption energies of metal atoms, nearly all on metals, r²SCAN+rVV10's median error is 26% (0.53 eV; always guessing the measured median gives 15%), and it binds too strongly in 21. That misses our mark of 10%.", "A harder search from other starts, begun on another potential, was made for 24 random cases of this sort. It changed none of 31 barriers by over 0.03 eV, and 2 more had a value in only one of the searches. Rearranged structures are only met by chance, and it met one over 0.1 eV below the usual search's lowest in 1 of those cases. In one its lowest site was 1.6 eV (20%) higher.", "In 15 random cases on flat metals, two more layers with a finer k-mesh and more vacuum changed barriers by a mean of 0.01 eV (2% of their mean size) and at most 0.03 eV, and adsorption energies by a mean of 0.04 eV (1% or less of their mean size) and at most 0.14 eV. In 1 case the larger cell gave no barrier. In one more the two cells' lowest sites were unlike structures, 2.8 eV apart.", "In 11 random cases on flat metals, a wider cell changed barriers by a mean of 0.01 eV (3% of their mean size) and at most 0.07 eV, and adsorption energies by a mean of 0.04 eV (1% of their mean size) and at most 0.11 eV. In one more the two cells' lowest sites were unlike structures, 1.1 eV apart."], "meanings": "An adsorption energy is from the clean slab and the free atom, and is negative where the atom binds. A barrier for hopping is the highest saddle on the lowest route that was found from the adatom's lowest site to a copy of it, less that site's energy. A structure counts as rearranged, and not as a site, if an atom of the slab has left its place, or if the adatom lies over 2 Å below where it would touch the slab from above (by covalent radii).", "doubts": ["Some of these results are doubtful; see the notes after them."], "energies_eV": {"barrier for hopping, in the easiest direction": {"PBEsol": 0.817, "r²SCAN+rVV10": 0.775, "RPBE": 0.768}, "barrier for hopping, in any other direction": {"PBEsol": 1.134, "r²SCAN+rVV10": 1.083, "RPBE": 0.991}, "adsorption energy": {"PBEsol": -7.04, "r²SCAN+rVV10": -6.666, "RPBE": -6.145}}, "agreement_between_methods": ["The barrier for hopping spans 0.049 eV among these 3 methods, or 6% of their mean size.", "The adsorption energy spans 0.895 eV among these 3 methods, or 14% of their mean size.", "They agree on the sign of each energy that more than one of them gives."], "rates_per_second": {"about": "At 25, 100, 250 and 400 °C, for crossing one copy of that saddle from the site that its barrier counts from, by transition-state theory with no tunnelling or recrossing. Every method takes PBEsol's prefactors, which treat the adatom alone, on a held slab, as a quantum harmonic oscillator. The prefactors haven't been checked against measurements, and an error of 0.1 eV in a barrier changes a rate 49-fold at 25 °C and 5.6-fold at 400 °C.", "hopping, in the easiest direction": {"prefactor": "9.0e12, 8.9e12, 8.9e12, 8.9e12 (from vibrations of 11.3, 13.3 and 16.8 THz at the site, and 15.2 and 18.7 THz across the saddle)", "PBEsol": "1.4e-1, 8.2e1, 1.2e5, 6.8e6", "r²SCAN+rVV10": "7.1e-1, 3.0e2, 3.0e5, 1.4e7", "RPBE": "9.3e-1, 3.8e2, 3.5e5, 1.6e7", "fastest_over_slowest": "6.7, 4.6, 3, 2.3"}, "hopping, in any other direction": {"prefactor": "7.9e12, 8.0e12, 8.0e12, 8.1e12 (from vibrations of 11.3, 13.3 and 16.8 THz at the site, and 17.1 and 18.2 THz across the saddle)", "PBEsol": "5.4e-7, 3.8e-3, 9.5e1, 2.6e4", "r²SCAN+rVV10": "3.9e-6, 1.9e-2, 3.0e2, 6.3e4", "RPBE": "1.4e-4, 3.3e-1, 2.3e3, 3.1e5", "fastest_over_slowest": "2.6e2, 85, 24, 12"}}, "routes_in_PBEsol": {"barrier for hopping, in the easiest direction": "The route runs along the close-packed rows. On the corrected potential the route has 2 moves, of 1.7 and 1.7 Å, and advances by (2.7, 0.0) Å.", "barrier for hopping, in any other direction": "The route runs across the close-packed rows. On the corrected potential the route has 3 moves, of 1.7, 2.1 and 1.7 Å, and advances by (0.0, 4.2) Å."}, "sites_and_saddles_in_PBEsol": {"lowest site": {"place": "a long bridge, in the trough", "nearest_neighbours_A": "2 Ru at 2.05, 2 Ru at 2.18", "height_over_the_clean_slab's_outermost_atom_A": 0.77, "most_displaced_atom_of_the_slab": "Ru, by 0.12 Å", "adatom's_Bader_charge_e": -0.07, "adatom's_Hirshfeld_moment_muB": 0.0, "change_in_the_work_function_eV": 0.08, "atoms_around_the_adatom_A": "B 0.00 0.00 0.00; Ru -1.47 0.00 -1.43; Ru 1.47 0.00 -1.43; Ru 0.00 -2.05 -0.72; Ru 0.00 2.05 -0.72; Ru 2.72 2.16 -0.76; Ru -2.72 -2.16 -0.76; Ru 2.72 -2.16 -0.76; Ru -2.72 2.16 -0.76; Ru 0.00 0.00 -3.74; Ru -1.34 -2.12 -2.96; Ru 1.34 -2.12 -2.96; Ru 1.34 2.12 -2.96; Ru -1.34 2.12 -2.96"}, "saddle of the hop in the easiest direction": {"energy_over_the_lowest_site_eV": 0.817, "place": "0.9 Å from a hollow of the trough", "nearest_neighbours_A": "1 Ru at 1.95, 1 Ru at 1.96", "height_over_the_clean_slab's_outermost_atom_A": 0.98, "most_displaced_atom_of_the_slab": "Ru, by 0.09 Å", "adatom's_Bader_charge_e": 0.06, "adatom's_Hirshfeld_moment_muB": 0.0, "change_in_the_work_function_eV": 0.11, "adatom's_rough_share_of_the_motion_along_the_path": 0.93, "atoms_around_the_adatom_A": "B 0.00 0.00 0.00; Ru 0.66 0.74 -1.68; Ru -0.77 -1.53 -0.96; Ru 1.91 -1.44 -0.92; Ru -2.09 0.67 -1.61; Ru -0.75 2.80 -0.94; Ru 0.61 -1.44 -3.17; Ru 1.99 2.83 -0.97; Ru 3.31 0.68 -1.64; Ru -3.45 -1.45 -0.98; Ru 0.61 -3.58 -1.63; Ru -0.74 0.67 -3.94; Ru -2.11 -1.44 -3.19"}, "saddle of the hop in another direction": {"energy_over_the_lowest_site_eV": 1.134, "place": "a short bridge, on a row", "nearest_neighbours_A": "2 Ru at 1.93", "height_over_the_clean_slab's_outermost_atom_A": 1.35, "most_displaced_atom_of_the_slab": "Ru, by 0.13 Å", "adatom's_Bader_charge_e": 0.16, "adatom's_Hirshfeld_moment_muB": 0.0, "change_in_the_work_function_eV": 0.22, "adatom's_rough_share_of_the_motion_along_the_path": 0.99, "atoms_around_the_adatom_A": "B 0.00 0.00 0.00; Ru 1.45 0.01 -1.27; Ru -1.45 0.01 -1.27; Ru 0.00 -2.12 -1.98; Ru 0.00 2.13 -1.98; Ru 0.00 0.01 -3.52; Ru -2.70 -2.11 -2.01; Ru 2.70 -2.11 -2.01; Ru -2.70 2.12 -2.01; Ru 2.70 2.12 -2.01"}, "other site 1": {"energy_over_the_lowest_site_eV": 0.532, "place": "1.1 Å from a hollow of the trough", "nearest_neighbours_A": "3 Ru at 2.02", "height_over_the_clean_slab's_outermost_atom_A": 1.04, "most_displaced_atom_of_the_slab": "Ru, by 0.08 Å", "adatom's_Bader_charge_e": 0.03, "adatom's_Hirshfeld_moment_muB": 0.0, "change_in_the_work_function_eV": 0.13, "atoms_around_the_adatom_A": "B 0.00 0.00 0.00; Ru 0.00 1.11 -1.68; Ru 1.36 -1.12 -0.99; Ru -1.36 -1.12 -0.99; Ru 2.70 1.06 -1.70; Ru -2.71 1.06 -1.70; Ru 0.00 -1.06 -3.21; Ru 0.00 -3.20 -1.69; Ru 1.37 3.20 -1.03; Ru -1.37 3.20 -1.03"}}, "clean_surface": {"work_function_eV": {"PBEsol": 4.86, "r²SCAN+rVV10": 4.87, "RPBE": 4.57}, "top_layer's_d_band_centre_from_the_Fermi_level_eV": {"PBEsol": {"Ru": -1.56}}, "largest_Hirshfeld_moment_of_an_atom_muB": {"PBEsol": 0.0, "r²SCAN+rVV10": 0.99, "RPBE": 0.15}}, "free_atom": {"moment_muB": {"PBEsol": 1.0, "r²SCAN+rVV10": 1.0, "RPBE": 1.0}}, "notes_on_the_results": {"doubts": ["For the saddle of the hop in another direction and clean slab, the program warned in RPBE that it couldn't confirm the electronic state as the lowest.", "The clean slab is magnetic in r²SCAN+rVV10 (up to 0.99 μB on an atom) and RPBE (up to 0.15 μB on an atom), but not in PBEsol. That magnetism may be an error of the functional, which its values then carry."]}, "run_times": ["r²SCAN+rVV10 relaxation of a bulk metal in the DFT code (2 atoms): 12 s on 8 vCPUs (AMD EPYC).", "r²SCAN+rVV10 relaxation of a clean slab (64 atoms): 2,455 s on 16 vCPUs (AMD EPYC).", "PBEsol relaxation of a bulk metal in the DFT code (2 atoms): 8 s on 8 vCPUs (AMD EPYC).", "PBEsol relaxation of a clean slab, 2 runs (64 atoms): 76 to 280 s each on 16 vCPUs (AMD EPYC).", "search for sites and paths on the learned potential PET-MAD-S v1.6.0 (65 atoms): 152 s on 8 vCPUs (AMD EPYC).", "PBEsol single points that steer the search in the DFT code, 3 runs (65 atoms): 12 to 16 s each on one H100.", "search for sites and paths on the learned potential PET-MAD-S v1.6.0, corrected to the DFT points so far, 4 runs (65 atoms): 134 to 174 s each on 8 vCPUs (AMD EPYC, Intel Xeon).", "PBEsol points that settle a minimum, and its search for lower states, in the DFT code, 2 runs (65 atoms): 31 to 34 s each on one H100.", "PBEsol points that settle a saddle, and its search for lower states, in the DFT code, 3 runs (65 atoms): 34 to 73 s each on one H100.", "PBEsol single point of a clean slab, with the search for lower states, in the DFT code (64 atoms): 304 s on 16 vCPUs (AMD EPYC).", "PBEsol states of a free atom in the DFT code (1 atoms): 43 s on 8 vCPUs (AMD EPYC).", "PBEsol single points for the adatom's vibrations in the DFT code, 3 runs (65 atoms): 18 to 22 s each on one H100.", "r²SCAN+rVV10 single point of a clean slab, with the search for lower states, in the DFT code (64 atoms): 448 s on 16 vCPUs (AMD EPYC).", "r²SCAN+rVV10 states of a free atom in the DFT code (1 atoms): 117 s on 8 vCPUs (AMD EPYC).", "r²SCAN+rVV10 points that settle a minimum, and its search for lower states, in the DFT code (65 atoms): 41 s on one H100.", "r²SCAN+rVV10 points that settle a saddle, and its search for lower states, in the DFT code, 2 runs (65 atoms): 43 to 93 s each on one H100.", "RPBE relaxation of a bulk metal in the DFT code (2 atoms): 8 s on 8 vCPUs (AMD EPYC).", "RPBE relaxation of a clean slab, 2 runs (64 atoms): 275 to 700 s each on 16 vCPUs (AMD EPYC).", "RPBE single point of a clean slab, with the search for lower states, in the DFT code (64 atoms): 971 s on 16 vCPUs (AMD EPYC).", "RPBE states of a free atom in the DFT code (1 atoms): 189 s on 8 vCPUs (Intel Xeon).", "RPBE points that settle a minimum, and its search for lower states, in the DFT code (65 atoms): 42 s on one H100.", "RPBE points that settle a saddle, and its search for lower states, in the DFT code, 2 runs (65 atoms): 52 to 54 s each on one H100."]}